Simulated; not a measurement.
{"formula": "CsTl2NbBr8", "space_group": "P2/m", "property": "Bader charges", "method": {"name": "r²SCAN+rVV10, with Bader's analysis of the density", "program": "our DFT code", "known_error": "In our tests on over 100 crystals, our DFT code's and VASP's mean charges of an element differed by 0.01 e in the median, and by about 0.3 e at most, in perchlorates, where our DFT code's match a calculation with all the electrons."}, "notes": ["Sites are numbered by element in the order of the structure's list, and are given only where an element's atoms differ by 0.05 e or more.", "A Bader charge is not an oxidation state: in a salt it's usually smaller, and in an alloy it also counts how the atoms share the space.", "Our own script averages the atoms' charges, and gives any maximum of the density on a bond between two like atoms of a non-metal or metalloid to those atoms.", "The values leave out spin–orbit coupling."], "caution": "The crystal's structure or ground state is in some doubt; see the notes after the results.", "values": {"mean_charges_e": {"Cs": 0.86, "Tl": 0.69, "Nb": 2.13, "Br": -0.55}, "charges_of_unlike_sites_e": {"Br1": -0.67, "Br2": -0.48, "Br3": -0.52}, "mean_basin_volumes_Å3": {"Cs": 39.3, "Tl": 32.0, "Nb": 12.3, "Br": 37.5}}, "structure": {"cell": {"a": 6.255, "b": 10.028, "c": 7.466, "beta": 115.7}, "sites": [["Cs", "1a", 0, 0, 0], ["Tl", "2k", 0, 0.2293, 0.5], ["Nb", "1b", 0, 0.5, 0], ["Br", "2m", 0.3384, 0, 0.7], ["Br", "2n", 0.2204, 0.5, 0.7884], ["Br", "4o", 0.2755, 0.3203, 0.2223]], "relaxed_in": "r²SCAN+rVV10", "starting_structure": "a calculated one from the Alexandria database"}, "ground_state": {"method": "r²SCAN+rVV10", "program": "our DFT code", "energy_above_hull_meV_per_atom": 73, "magnetic_order": "none"}, "notes_on_the_results": {"notes": ["The remaining notes are on the crystal's structure and ground state.", "At its size, the gap in r²SCAN+rVV10 is typically 20 to 40% too narrow, by our tests, and can be under half the real one."]}, "run_times": {"this_property": ["Our DFT code, r²SCAN+rVV10 single point with Bader charges (12 atoms, 100 k-points): 21 s on 16 vCPUs (Intel Xeon)."]}}